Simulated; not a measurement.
{"series": "Ions by the loss of OMe from Zr(MeCp)ₙMe(OMe), in the gas", "what_changes": "the number of MeCp ligands, n", "about": "These values are gathered from the members' own records, and the series may have further members that aren't given here. A pair of members is compared in the methods that have both. The methods disagree on it if two put it in opposite orders, each by more than any stated margin, and it's otherwise too close to tell if one is within that margin. Signs are counted likewise. A percentage is null where the mean size is within the margin. Agreement between methods doesn't show that they're right.", "quantities": [{"quantity": "the threshold at 0 K of dissociative attachment, with the electron on what is lost, in eV", "methods_and_checks": ["A threshold is the least energy that an electron has to bring for the parts at rest, with no barrier or resonance calculated, and a negative one means that the step gives out energy. Single points in PySCF, in a triple-zeta basis with diffuse functions (quadruple zeta for CCSD(T)), on ωB97X-D3(BJ) structures, with a shared spin–orbit shift and, unless the value is vertical, zero-point energy. A member may never have been made. Each ion has the lowest form that any start reached. Other isomers weren't searched for, and may lie lower. Thresholds of attachment aren't checked against measurements."], "members": [{"member": "e⁻ + ZrMe(OMe) → ZrMe + OCH3⁻", "note": "The methods disagree on the spin of ZrMe(OMe): the singlet is lower in ωB97M-V, by up to 0.04 eV. The relaxed ZrMe(OMe) is taken as the triplet in every method. The methods disagree on the spin of ZrMe: the quartet is lower in PBE0-D3(BJ) and r²SCAN-D4, by up to 0.15 eV. The relaxed ZrMe is taken as the doublet in every method. Its own record has more doubts.", "ωB97M-V": 3.41, "PBE0-D3(BJ)": 3.56, "r²SCAN-D4": 3.52, "B2GP-PLYP-D3(BJ)": 3.59, "CCSD(T)": 3.44}, {"member": "e⁻ + Zr(MeCp)Me(OMe) → Zr(MeCp)Me + OCH3⁻", "ωB97M-V": 3.67, "PBE0-D3(BJ)": 3.52, "r²SCAN-D4": 3.51, "B2GP-PLYP-D3(BJ)": 3.71}, {"member": "e⁻ + Zr(MeCp)2Me(OMe) → Zr(MeCp)2Me + OCH3⁻", "ωB97M-V": 2.86, "PBE0-D3(BJ)": 2.76, "r²SCAN-D4": 2.79, "B2GP-PLYP-D3(BJ)": 2.96}], "agreement": {"margin": 0.05, "all methods": {"on_each_member's_sign": {"agree": 3, "disagree": 0}, "on_each_pair's_order": {"agree": 2, "disagree": 0, "too_close_to_tell": 1}}, "PBE0-D3(BJ) against ωB97M-V": {"on_each_member's_sign": {"agree": 3, "disagree": 0}, "on_each_pair's_order": {"agree": 2, "disagree": 0, "too_close_to_tell": 1}, "mean_difference": -0.0333, "mean_absolute_difference_as_percent_of_the_mean_size": 4.0, "mean_absolute_difference_in_changes_between_members_as_percent_of_their_mean_size": 37.0}, "r²SCAN-D4 against ωB97M-V": {"on_each_member's_sign": {"agree": 3, "disagree": 0}, "on_each_pair's_order": {"agree": 2, "disagree": 0, "too_close_to_tell": 1}, "mean_difference": -0.04, "mean_absolute_difference_as_percent_of_the_mean_size": 3.4, "mean_absolute_difference_in_changes_between_members_as_percent_of_their_mean_size": 33.3}, "B2GP-PLYP-D3(BJ) against ωB97M-V": {"on_each_member's_sign": {"agree": 3, "disagree": 0}, "on_each_pair's_order": {"agree": 3, "disagree": 0}, "mean_difference": 0.107, "mean_absolute_difference_as_percent_of_the_mean_size": 3.2, "mean_absolute_difference_in_changes_between_members_as_percent_of_their_mean_size": 17.3}}}, {"quantity": "the threshold at 0 K of dissociative ionisation, in eV", "methods_and_checks": ["A threshold is the least energy that an electron has to bring for the parts at rest, with no barrier or resonance calculated, and a negative one means that the step gives out energy. Single points in PySCF, in a triple-zeta basis with diffuse functions (quadruple zeta for CCSD(T)), on ωB97X-D3(BJ) structures, with a shared spin–orbit shift and, unless the value is vertical, zero-point energy. A member may never have been made. Each ion has the lowest form that any start reached. Other isomers weren't searched for, and may lie lower. The check that follows covers only the members that are marked as within it. On 16 measured thresholds of dissociative ionisation (of halomethanes, three hydrides and three carbonyls), ωB97M-V is off by a mean of 0.25 eV (2.1%), which passes the limit of 3% that was set beforehand, as do its trends."], "members": [{"member": "e⁻ + ZrMe(OMe) → ZrMe⁺ + OCH3 + 2 e⁻", "note": "The methods disagree on the spin of ZrMe(OMe): the singlet is lower in ωB97M-V, by up to 0.04 eV. The relaxed ZrMe(OMe) is taken as the triplet in every method.", "ωB97M-V": 11.08, "PBE0-D3(BJ)": 11.02, "r²SCAN-D4": 11.05, "B2GP-PLYP-D3(BJ)": 11.18, "CCSD(T)": 11.26}, {"member": "e⁻ + Zr(MeCp)Me(OMe) → Zr(MeCp)Me⁺ + OCH3 + 2 e⁻", "ωB97M-V": 10.73, "PBE0-D3(BJ)": 10.52, "r²SCAN-D4": 10.55, "B2GP-PLYP-D3(BJ)": 10.85}, {"member": "e⁻ + Zr(MeCp)2Me(OMe) → Zr(MeCp)2Me⁺ + OCH3 + 2 e⁻", "ωB97M-V": 9.89, "PBE0-D3(BJ)": 9.68, "r²SCAN-D4": 9.78, "B2GP-PLYP-D3(BJ)": 9.98}], "agreement": {"margin": 0.05, "all methods": {"on_each_member's_sign": {"agree": 3, "disagree": 0}, "on_each_pair's_order": {"agree": 3, "disagree": 0}}, "PBE0-D3(BJ) against ωB97M-V": {"on_each_member's_sign": {"agree": 3, "disagree": 0}, "on_each_pair's_order": {"agree": 3, "disagree": 0}, "mean_difference": -0.16, "mean_absolute_difference_as_percent_of_the_mean_size": 1.5, "mean_absolute_difference_in_changes_between_members_as_percent_of_their_mean_size": 12.6}, "r²SCAN-D4 against ωB97M-V": {"on_each_member's_sign": {"agree": 3, "disagree": 0}, "on_each_pair's_order": {"agree": 3, "disagree": 0}, "mean_difference": -0.107, "mean_absolute_difference_as_percent_of_the_mean_size": 1.0, "mean_absolute_difference_in_changes_between_members_as_percent_of_their_mean_size": 12.6}, "B2GP-PLYP-D3(BJ) against ωB97M-V": {"on_each_member's_sign": {"agree": 3, "disagree": 0}, "on_each_pair's_order": {"agree": 3, "disagree": 0}, "mean_difference": 0.103, "mean_absolute_difference_as_percent_of_the_mean_size": 1.0, "mean_absolute_difference_in_changes_between_members_as_percent_of_their_mean_size": 2.5}}}, {"quantity": "the threshold at 0 K of dissociative attachment, with the electron on what remains, in eV", "methods_and_checks": ["A threshold is the least energy that an electron has to bring for the parts at rest, with no barrier or resonance calculated, and a negative one means that the step gives out energy. Single points in PySCF, in a triple-zeta basis with diffuse functions (quadruple zeta for CCSD(T)), on ωB97X-D3(BJ) structures, with a shared spin–orbit shift and, unless the value is vertical, zero-point energy. A member may never have been made. Each ion has the lowest form that any start reached. Other isomers weren't searched for, and may lie lower. Thresholds of attachment aren't checked against measurements."], "members": [{"member": "e⁻ + ZrMe(OMe) → ZrMe⁻ + OCH3", "note": "The methods disagree on the spin of ZrMe(OMe): the singlet is lower in ωB97M-V, by up to 0.04 eV. The relaxed ZrMe(OMe) is taken as the triplet in every method. In the reference determinant of B2GP-PLYP-D3(BJ), ZrMe⁻ is a mixture of spins (⟨S²⟩ is 2.21, against 2.00 for a pure triplet), which makes B2GP-PLYP-D3(BJ) less sure.", "ωB97M-V": 4.25, "PBE0-D3(BJ)": 4.24, "r²SCAN-D4": 4.21, "B2GP-PLYP-D3(BJ)": 4.49, "CCSD(T)": 4.29}, {"member": "e⁻ + Zr(MeCp)Me(OMe) → Zr(MeCp)Me⁻ + OCH3", "note": "The methods disagree on the spin of Zr(MeCp)Me⁻: the doublet is lower in ωB97M-V, by up to 0.17 eV. The relaxed Zr(MeCp)Me⁻ is taken as the quartet in every method.", "ωB97M-V": 4.79, "PBE0-D3(BJ)": 4.41, "r²SCAN-D4": 4.35, "B2GP-PLYP-D3(BJ)": 4.85}, {"member": "e⁻ + Zr(MeCp)2Me(OMe) → Zr(MeCp)2Me⁻ + OCH3", "note": "The triplet of Zr(MeCp)2Me⁻ lies too close to its singlet to be sure of its spin.", "ωB97M-V": 4.14, "PBE0-D3(BJ)": 3.98, "r²SCAN-D4": 3.97, "B2GP-PLYP-D3(BJ)": 4.17}], "agreement": {"margin": 0.05, "all methods": {"on_each_member's_sign": {"agree": 3, "disagree": 0}, "on_each_pair's_order": {"agree": 3, "disagree": 0}}, "PBE0-D3(BJ) against ωB97M-V": {"on_each_member's_sign": {"agree": 3, "disagree": 0}, "on_each_pair's_order": {"agree": 3, "disagree": 0}, "mean_difference": -0.183, "mean_absolute_difference_as_percent_of_the_mean_size": 4.2, "mean_absolute_difference_in_changes_between_members_as_percent_of_their_mean_size": 56.9}, "r²SCAN-D4 against ωB97M-V": {"on_each_member's_sign": {"agree": 3, "disagree": 0}, "on_each_pair's_order": {"agree": 3, "disagree": 0}, "mean_difference": -0.217, "mean_absolute_difference_as_percent_of_the_mean_size": 4.9, "mean_absolute_difference_in_changes_between_members_as_percent_of_their_mean_size": 61.5}, "B2GP-PLYP-D3(BJ) against ωB97M-V": {"on_each_member's_sign": {"agree": 3, "disagree": 0}, "on_each_pair's_order": {"agree": 3, "disagree": 0}, "mean_difference": 0.11, "mean_absolute_difference_as_percent_of_the_mean_size": 2.5, "mean_absolute_difference_in_changes_between_members_as_percent_of_their_mean_size": 32.3}}}]}